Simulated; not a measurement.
{"formula": "Y2MnGe2", "space_group": "C2/m", "property": "magnetic moments under pressure", "method": {"name": "r²SCAN, from cells of slightly less and more volume with the shape and atoms relaxed, at 0 K", "program": "dft", "known_error": "In our tests of r²SCAN on three strongly magnetic metals, the net moment's fall with pressure was within 12% of the measured one in two of them, but three times too small in YFe₂, and in 29 crystals whose d ln m/d ln V was 1 or more, another meta-GGA found no magnetic order in half, and typically differed by a factor of two in the rest."}, "notes": ["The remaining notes are on the crystal's structure and ground state.", "r²SCAN can give a metal moments that are too large, or that the real one lacks, and can choose the wrong order."], "values": {"log_moment_slope_with_log_volume": 0.54, "hydrostatic_bulk_modulus_GPa": 82.5}, "structure": {"cell": {"a": 10.973, "b": 4.257, "c": 10.195, "beta": 117.63}, "sites": [["Y", "4i", 0.0054, 0, 0.1762], ["Y", "4i", 0.1852, 0, 0.6058], ["Mn", "4i", 0.2777, 0, 0.1342], ["Ge", "4i", 0.3577, 0, 0.9309], ["Ge", "4i", 0.4824, 0, 0.6171]], "relaxed_in": "r²SCAN", "starting_structure": "a calculated one from the Open Quantum Materials Database"}, "ground_state": {"method": "r²SCAN", "program": "dft", "energy_above_hull_meV_per_atom": 0, "magnetic_order": "antiferromagnetic"}, "notes_on_the_results": {"notes": ["With 2% less and more volume (steps of 0.02 in ln V), and the shape and atoms relaxed, in the same magnetic order, the pressure changes by +1.72 and −1.58 GPa, which is a bulk modulus of 82.5 GPa. Each 1% of volume changes a by 0.42%, b by 0.27% and c by 0.32%, and the angles too.", "The integral of the spin density's size, which is 0.97 μB per atom, changes by −1.11% when squeezed and by +1.06% when stretched, so d ln m/d ln V is 0.54."]}, "run_times": {"this_property": ["r²SCAN relaxation in a fixed cell, 7 runs (10 atoms, 480 k-points, spin-polarised): from 57 s (1 step) to 2.9 min (3 steps) on 16 vCPUs, summing to 14 min."]}}